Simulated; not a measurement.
{"formula": "C16H20CoO10", "space_group": "P-1", "property": "relaxed structure and formation energy", "method": {"name": "r²SCAN+rVV10", "program": "dft", "known_error": "On molecular and organic crystals with hydrogen in our tests, none with a Hubbard U, it put 14 formation energies 0.1 eV per atom below their measured enthalpies, and made volumes 5% too small, on average. Its competing phases and elements may have used one too. Put on one zero, their energies agreed within 0.13 meV per atom in nine of ten, but about one magnetic run in fifty ended in another state."}, "notes": ["The hull is built from a list of measured and predicted phases of these elements, in the same method. Most of those were relaxed by a learned potential and then loosely by DFT, which in a few left the potential's cell as it was.", "In our tests the cohesive energies of 22 transition metals missed by 0.4 eV per atom on average, and a compound carries its elements' errors in proportion.", "The formation energy leaves out zero-point energy, which matters with so much hydrogen.", "An organic compound can lie far above the hull and still keep, since its bonds change only over high barriers.", "The groups are judged by their atoms' distances, and leave out bonds to metals.", "A label such as H1 counts that element's sites, in the structure's order.", "Our list of phases has no other structure of this formula, so none was compared.", "Without a U, the gap in r²SCAN+rVV10 of a compound with moments on an open d shell can be several times too narrow.", "r²SCAN+rVV10 can choose the wrong magnetic order, or give one to a crystal that really has none."], "caution": "Some of these results are doubtful; see the notes after them.", "structure": {"cell": {"a": 4.84, "b": 5.475, "c": 15.139, "alpha": 86.7, "beta": 82.87, "gamma": 85.51}, "sites": [["Co", "1a", 0, 0, 0], ["H", "2i", 0.0603, 0.6721, 0.4033], ["H", "2i", 0.0851, 0.3072, 0.3026], ["H", "2i", 0.2561, 0.6297, 0.9418], ["H", "2i", 0.2272, 0.2783, 0.7182], ["H", "2i", 0.2418, 0.292, 0.8742], ["H", "2i", 0.2833, 0.6296, 0.5026], ["H", "2i", 0.3471, 0.4584, 0.2311], ["H", "2i", 0.442, 0.7095, 1.0144], ["H", "2i", 0.4682, 0.064, 0.8813], ["H", "2i", 0.4342, 0.4199, 0.3764], ["C", "2i", 0.0766, 0.1626, 0.6009], ["C", "2i", 0.0858, 0.9844, 0.5373], ["C", "2i", 0.0789, 0.2635, 0.1636], ["C", "2i", 0.2395, 0.1369, 0.6702], ["C", "2i", 0.2356, 0.29, 0.2428], ["C", "2i", 0.2672, 0.7761, 0.5484], ["C", "2i", 0.4208, 0.9282, 0.6788], ["C", "2i", 0.4322, 0.7465, 0.6176], ["O", "2i", 0.1375, 0.5972, 0.8412], ["O", "2i", 0.1791, 0.1054, 0.1084], ["O", "2i", 0.2536, 0.6776, 0.0039], ["O", "2i", 0.316, 0.1632, 0.9141], ["O", "2i", 0.4258, 0.0822, 0.2517]], "relaxed_in": "r²SCAN+rVV10", "before_relaxation": {"source": "a measured one from the Crystallography Open Database", "space_group": "P-1", "cell": {"a": 4.924, "b": 5.75, "c": 15.143, "alpha": 88.37, "beta": 83.72, "gamma": 83.31}, "sites": [["Co", "1a", 0, 0, 0], ["H", "2i", 0.0446, 0.7109, 0.4014], ["H", "2i", 0.1229, 0.3128, 0.2969], ["H", "2i", 0.2124, 0.6307, 0.9575], ["H", "2i", 0.219, 0.2398, 0.7137], ["H", "2i", 0.2365, 0.2261, 0.8655], ["H", "2i", 0.2738, 0.6656, 0.5069], ["H", "2i", 0.3457, 0.4355, 0.2354], ["H", "2i", 0.4347, 0.7, 0.9779], ["H", "2i", 0.4553, 0.1072, 0.9126], ["H", "2i", 0.4587, 0.3876, 0.3771], ["C", "2i", 0.0739, 0.1518, 0.6025], ["C", "2i", 0.0849, 0.9833, 0.5378], ["C", "2i", 0.0927, 0.2692, 0.1611], ["C", "2i", 0.2315, 0.1226, 0.6719], ["C", "2i", 0.2499, 0.2925, 0.2404], ["C", "2i", 0.2619, 0.7835, 0.5484], ["C", "2i", 0.4085, 0.9213, 0.6804], ["C", "2i", 0.4236, 0.75, 0.6183], ["O", "2i", 0.1172, 0.5868, 0.8428], ["O", "2i", 0.184, 0.1137, 0.106], ["O", "2i", 0.2691, 0.6969, 0.0003], ["O", "2i", 0.2874, 0.1628, 0.9133], ["O", "2i", 0.4433, 0.0906, 0.2479]]}}, "values": {"formation_energy_eV_per_atom": -0.524, "energy_above_hull_meV_per_atom": 157, "cohesive_energy_eV_per_atom": 4.85, "band_gap_eV": 1.78, "gap_is_direct": false, "least_direct_gap_eV": 1.82, "density_g_per_cm3": 1.81, "volume_Å3_per_atom": 8.43, "magnetic_order": "ferromagnetic", "kind_of_order_is_decided_in_this_method": false, "net_moment_μB_per_formula_unit": 3.0, "covalent_groups_of_non_metals_per_formula_unit": {"C16H12O6": 1, "H2O": 4}, "dimensions_of_bonding": 1, "is_polar": false, "nearest_neighbours_Å": {"H–O": 0.98, "H–C": 1.08, "C–O": 1.25, "C–C": 1.38, "Co–O": 2.07}, "neighbours": {"Co": "6 O (2 at 2.07, 2 at 2.08 and 2 at 2.10 Å) [CoO₆ octahedron]", "H1, H2, H4, H6, H7 and H10": "1 C at 1.08 to 1.10 Å", "H3": "1 O at 0.99 Å, facing 1 O at 1.72 Å (O–H···O 159°)", "H5, H8 and H9": "1 O at 0.98 Å, facing 1 O at 1.77 to 1.90 Å (O–H···O 143 to 155°)", "C1, C4, C6 and C8": "1 H at 1.08 to 1.09 Å and 2 C at 1.38 to 1.40 Å (C–C–C 120 to 122°)", "C2": "3 C (2 at 1.40 and 1 at 1.48 Å)", "C3": "2 O at 1.25 and 1.26 Å (126° apart) and 1 C at 1.51 Å", "C5": "2 H at 1.09 and 1.10 Å (109° apart), 1 O at 1.42 Å and 1 C at 1.51 Å (O–C–C 109°)", "C7": "1 O at 1.36 Å and 2 C at 1.39 and 1.40 Å", "O1": "1 C at 1.25 Å", "O2": "1 C at 1.26 Å and 1 Co at 2.08 Å (C–O–Co 127°)", "O3 and O4": "2 H at 0.98 to 0.99 Å (109 to 110° apart) and 1 Co at 2.07 to 2.10 Å", "O5": "2 C at 1.36 and 1.42 Å (117° apart)"}, "lowest_mixture_of_other_formulas": [{"formula": "H2O", "space_group": "R-3", "share_of_atoms": 0.638, "formation_energy_eV_per_atom": -1.067, "structure_is_from": "the Materials Project"}, {"formula": "C", "share_of_atoms": 0.34}, {"formula": "Co", "share_of_atoms": 0.021}], "energy_above_that_mixture_meV_per_atom": 157}, "measured": ["Measured at an unlisted temperature: a = 4.924 Å, b = 5.750 Å, c = 15.143 Å, α = 88.37°, β = 83.72° and γ = 83.31° (Ji et al., CrystEngComm, 2010; COD 7238160). The relaxed volume is 6.3% smaller. In the measured cell, the relaxed fractional coordinates put every atom but H within 0.15 Å of its measured place, and every H within 0.57 Å. A measured place of H is often rough, above all where it was found with X-rays, which hardly see H and put it too near the atom that it is bonded to.", "Measured: volume 9.00 Å³/atom (293 K, diffraction)."], "notes_on_the_results": {"notes": ["DFT reaches this structure both by itself and after a learned potential has taken the relaxation's first steps. No distortion of lower symmetry was looked for, except any that an order of spins or orbitals brings, so the crystal may be unstable against one.", "Another state ties with parallel spins, which are shown by convention.", "The lowest orders that were compared lie within 1 meV per magnetic atom of each other, so in this method the crystal would order only below about 10 K, if at all, unless other pairs of spins couple more strongly.", "Its volume ends 6% smaller than in the measured structure from which it began. The calculation leaves out thermal and zero-point expansion.", "The strongest bonds, judged by their lengths, form chains, and the shortest contact between those is H–O at 1.77 Å. Between atoms other than H it is O–O at 2.69 Å.", "The formation energy is relative to ferromagnetic fcc Co (lower in r²SCAN+rVV10 than its usual form), H₂ molecules, graphite and O₂ molecules.", "The magnetic order is undecided, since the lowest states are too close to rank with confidence.", "The gap depends on the order: in r²SCAN+rVV10 and on the same k-points, another state, with opposed spins and no net moment, has a gap that is 0.06 eV wider.", "The band gap is indirect, from Γ to the zone-boundary point k = (0.5, 0, 0). Both edges of the gap belong to the minority spin. The least direct gap within one spin lies at Γ. Here k is in the reciprocal axes of the conventional cell."]}, "run_times": {"relaxation_and_ground_state": ["The learned potential PET-OMat, first guess at the structure, which DFT may not use (47 atoms): 21 s on 4 vCPUs (AMD EPYC).", "r²SCAN+rVV10 single point, 16 runs: from 7 s (47 atoms, 24 k-points, light settings) to 39 s (94 atoms, 25 k-points, spin-polarised, light settings) on 16 vCPUs (AMD EPYC), summing to 5.6 min.", "r²SCAN+rVV10 relaxation, 6 runs (spin-polarised): from 35 s (47 atoms, 16 k-points, 12 steps) to 79 s (47 atoms, 24 k-points, 18 steps) on 16 vCPUs (AMD EPYC), summing to 6.4 min.", "r²SCAN+rVV10 single point with band energies, 2 runs (47 atoms, 120 k-points, spin-polarised): 52 s (bands at 29 k-points) and 68 s (bands at 101 k-points) on 16 vCPUs (AMD EPYC).", "Together these used 3.8 vCPU-hours."]}}